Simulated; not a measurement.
{"formula": "NiAl", "space_group": "Pm-3m", "property": "dilute substitutional solute", "of": {"solute": "Zr"}, "method": {"name": "r²SCAN supercell, relaxed in a fixed cell and corrected for its strain", "program": "dft", "known_error": "In pure non-magnetic metals, plain r²SCAN missed 22 measured heats of solution by 0.13 eV on average and up to 0.5, 32 changes of volume by 0.6 Å³ and up to 3.8, with transition metals' the worst, and 18 bindings with a vacancy by 0.07 eV and up to 0.2, and all three heats at saturation were 0.3 to 0.7 eV too high; no compound was checked."}, "notes": ["One atom of Zr took the place of one of Al or Ni in a supercell of 64 atoms that repeats every 9.9 Å, and the atoms were relaxed in the fixed cell. Each of two unlike sites was calculated.", "No site between the atoms was calculated. Each relaxation kept its starting symmetry, so a lower form with less would have been missed. Zero-point motion and the entropy of vibrations are left out."], "caution": "Some of these results are doubtful; see the notes after them.", "structure": {"cell": {"a": 2.863}, "sites": [["Ni", "1a", 0, 0, 0], ["Al", "1b", 0.5, 0.5, 0.5]], "relaxed_in": "r²SCAN", "starting_structure": "a measured one from the Crystallography Open Database"}, "values": {"replaces": "Al", "heat_of_solution_from_its_element_eV": -0.03, "chemical_potential_of_the_replaced_atom_for_that_heat_from_its_element_eV": -1.14, "heat_of_solution_at_saturation_eV": 0.97, "change_of_volume_Å3_per_solute_atom": 10.7, "strongest_binding_with_a_neighbouring_vacancy_that_is_not_rare_at_that_chemical_potential_eV": 0.05, "that_vacancy_is_of": "Ni"}, "ground_state": {"method": "r²SCAN", "program": "dft", "energy_above_hull_meV_per_atom": 0, "magnetic_order": "none"}, "notes_on_the_results": {"notes": ["Its heat of solution on Al is −0.03 eV, counted from ω-Zr (space group P6/mmm, lower in r²SCAN than its usual form). That is for the growth of the host that favours the solute most, with a chemical potential, counted from the element at 0 K, of −1.14 eV for Al, in equilibrium with solid Ni₅Al₃ from the Materials Project. It would be 2.27 eV on Ni, in the growth that favours each. So those differences aren't site preferences. In a growth in which the host is poorest in Al, the Zr prefers the site of Al to that of Ni by 2.92 eV. In a growth in which the host is poorest in Ni, the Zr prefers the site of Al to that of Ni by 1.67 eV. At saturation the heat on Al is 0.97 eV, with chemical potentials, counted from the elements at 0 K, of −0.81 eV for Zr and −0.96 eV for Al, in equilibrium with solid Ni₂ZrAl from OQMD. That heat depends on how stable solid Ni₂ZrAl really is, for which only a predicted structure was used. The higher that is, the less dissolves.", "Relaxing moves the nearest atoms: 8 Ni by 0.07 Å outwards on average; 6 Al by 0.05 Å outwards on average. By the cell's stress and the host's bulk modulus, each atom of Zr would swell the crystal by 10.7 Å³, or 91% of a mean atom's volume. For the fixed cell's strain, 0.05 eV has been taken off its energy there. For so large a misfit, larger cells changed the heats by up to 0.2 eV in our tests. The Zr has next to no moment.", "Its binding energy with a vacancy of Ni at 2.48 Å is 0.05 eV, so they attract. There the Zr, which is on Al, moves 0.12 Å towards the empty site. With other neighbours it is 0.48 eV for Al at 2.86 Å. Each is counted from the solute and the vacancy in cells of their own, with every cell corrected for its strain. A lone vacancy takes 0.83 eV on Ni and 1.60 eV on Al, in the growth for which the heat of solution is given. A kind that takes over 0.3 eV more than the cheapest is rare, and its binding doesn't count.", "The remaining notes are on the crystal's structure and ground state.", "Learned potentials relaxed some other structures of this formula and put them higher, and DFT didn't calculate them, so one may still be lower."]}, "run_times": {"this_property": ["Choice of a supercell: 3 s on 16 vCPUs (Intel Xeon).", "r²SCAN single point, 3 runs (2 atoms, 6,912 k-points): 9 to 10 s each on 4 vCPUs (Intel Xeon), summing to 28 s.", "r²SCAN single point, 14 runs: from 19 s (64 atoms, 3×3×3 k-mesh, spin-polarised) to 1.8 min (63 atoms, 6×6×6 k-mesh) on 16 vCPUs, summing to 12 min.", "r²SCAN relaxation in a fixed cell, 12 runs (3×3×3 k-mesh): from 13 s (63 atoms, 4 steps) to 78 s (63 atoms, 11 steps) on 16 vCPUs, summing to 6.3 min.", "Together these used 4.8 vCPU-hours.", "Its runs, timed or not, include those on the perfect crystal, but not any shared ones behind its elements' energies and its competing phases."]}}